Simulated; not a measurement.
{"formula": "Sr2PdZnAl6", "space_group": "R-3", "property": "plasma frequency and Fermi velocity", "method": {"name": "r²SCAN", "program": "The DFT code and BoltzTraP2 26.3.1", "known_error": "In our tests on 28 metals, its plasma frequencies missed the measured ones by 13% in the median and were mostly too high, most of all in the magnets Fe and FeSn, at 1.7 and 2.6 times the measured."}, "notes": ["BoltzTraP2 interpolated the bands from 4075 irreducible k-points. The sums over the Fermi surface are at 300 K, without spin–orbit coupling. The plasma frequency is Drude's, unscreened. All electrons are taken to have one mean free path λ, which isn't calculated. Correlations that make electrons heavier are left out."], "values": {"plasma_frequency_eV": 3.33, "rms_fermi_velocity_1e5_m_per_s": 6.9, "resistivity_times_mean_free_path_1e-16_ohm_m2": 31.9, "lowest_plasma_frequency_eV": 3.04, "highest_plasma_frequency_eV": 3.46, "resistivity_times_mean_free_path_along_best_axis_1e-16_ohm_m2": 29.8, "resistivity_times_mean_free_path_along_worst_axis_1e-16_ohm_m2": 36.9}, "structure": {"cell": {"a": 6.611, "c": 17.317}, "sites": [["Sr", "6c", 0, 0, 0.1902], ["Pd", "3a", 0, 0, 0], ["Zn", "3b", 0, 0, 0.5], ["Al", "18f", 0.0552, 0.2548, 0.6267]], "relaxed_in": "r²SCAN", "starting_structure": "a calculated one from the Alexandria database"}, "ground_state": {"method": "r²SCAN", "program": "dft", "energy_above_hull_meV_per_atom": 93, "magnetic_order": "none"}, "notes_on_the_results": {"notes": ["The plasma frequency is 3.46 eV in the ab plane and 3.04 along c, with a root mean square of 3.33. On their own k-mesh, these sums have 0.19 states per eV and atom at the Fermi level.", "The resistivity times λ is 29.8 × 10⁻¹⁶ Ω m² in the ab plane and 36.9 along c, with a harmonic mean of 31.9."]}, "run_times": {"this_property": ["r²SCAN single point with band energies, 10 runs (10 atoms, 6×6×6 k-mesh): from 4 s (bands at 60 k-points) to 38 s (bands at 2,038 k-points) on 16 vCPUs, summing to 2.5 min.", "BoltzTraP2, band interpolation and Boltzmann transport, 4 runs (10 atoms, 4 bands): from 6 s (60 irreducible k-points) to 10 s (1,342 irreducible k-points) on 4 vCPUs (Intel Xeon), summing to 29 s.", "BoltzTraP2, band interpolation and Boltzmann transport (10 atoms, 4 bands, 4,075 irreducible k-points): 2.1 min on 32 vCPUs (AMD EPYC).", "Together these used 1.9 vCPU-hours."]}}